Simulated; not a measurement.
{"material": "amorphous Si₇₉Zr₂₁ oxynitride with 56% N", "family": "silicate glasses and oxynitrides", "design": {"base": "Si", "second": "Zr", "second_percent": 21, "third": null, "third_percent": 0, "fourth": null, "fourth_percent": 0, "nitrogen": 56}, "nominal_atomic_percent": {"N": 34.15, "O": 26.83, "Si": 30.83, "Zr": 8.2}, "method": "One cell of this glass, which learned potentials quenched from the melt and DFT then relaxed. One cell's values scatter about the glass's. Springs kept the hot anions from pairing. So fast a quench leaves more disorder than a real glass has, and the composition may really crystallise or unmix. VASP then calculated the cells in r²SCAN+rVV10 at one k-point, without spin. A cell counts as relaxed if no force is over 0.15 eV/Å. A learned potential proposes how the ions follow a strain or a field, and directions in which it slides are pinned. That can leave one cell's modulus a fifth too high. The moduli are Voigt's averages, an upper bound. Neighbours are counted within 1.32 times the cation's usual distance to its three nearest anions, and their means are over the cations. The mean bond length averages each kind of bond's median. The formation energy is from the elements' crystals and molecules, whose runs had their own cutoff and k-meshes, with no correction. The electrons' responses are plain r²SCAN's. The spectrum is of independent electrons on a finer mesh, with the empty bands raised by HSE06's shift. Tauc's line is fitted where α is 30,000 to 200,000 per cm, and no gap is given where it ends well below the cells' lowest transitions. The index is at 633 nm, from ε∞ in a finite field, with that spectrum's dispersion.", "check_against_measurements": {"summary": "Against measurements on dense films and bulk glasses of oxides and oxynitrides, this method's mean error, and its root-mean-square error in a change, were: density 1% low and 5% (45 cases); Young's modulus 18% low and 21% (29 cases); index 1% high and 3% (34 cases); dielectric constant κ 3% low and 37% (76 cases); Tauc gap 13% low and 23% (31 cases, and 1 with no value). Over amorphous materials of all sorts, they were 1% high and 2% for 50 bond lengths, and 1% high and 13% for 53 coordination numbers. No formation energy or thermal conductivity was compared.", "properties": {"density": {"bar": "met", "least_change_taken_as_resolved": "12%"}, "Young's modulus": {"bar": "missed, with an error in a change of 21% (23% among films), against a bar of 11% and 64% for predicting no change", "least_change_taken_as_resolved": "26%"}, "refractive index": {"bar": "missed, with an error in a change of 4.1% among films, against a bar of 3.5% and 19% for predicting no change", "least_change_taken_as_resolved": "7%"}, "dielectric constant κ": {"bar": "missed, with an error in a change of 37% (45% among films), against a bar of 15% and 90% for predicting no change", "least_change_taken_as_resolved": "45%"}, "Tauc gap": {"bar": "missed, with an error in a change of 23%, against a bar of 9% and 39% for predicting no change", "least_change_taken_as_resolved": "26%"}, "mean bond length": {"bar": "missed, with an error in a change of 2.7% among films, against a bar of 2% and 22% for predicting no change", "least_change_taken_as_resolved": "4%"}, "mean coordination number": {"bar": "missed, with an error in a change of 13% (15% among films), against a bar of 10% and 69% for predicting no change", "least_change_taken_as_resolved": "17%"}}}, "atoms_in_the_cell": {"N": 34, "O": 27, "Si": 31, "Zr": 8}, "density_g_per_cm3": 3.361, "youngs_modulus_gpa": 156.554, "mean_coordination": 4.385, "mean_bond_length_angstrom": 1.827, "formation_energy_ev_per_atom": -1.962, "static_dielectric_constant": 9.119, "refractive_index": 1.964, "tauc_gap_ev": 3.634, "bulk_modulus_gpa": 108.715, "shear_modulus_gpa": 62.125, "electronic_dielectric_constant": 3.726, "hse06_gap_between_levels_at_gamma_ev": 3.3, "failures": [], "structure_from_the_learned_potential": {"cubic_cell_side_angstrom": 10.75, "positions_angstrom": {"N": [[5.974, 5.544, 2.593], [2.464, 9.66, 5.612], [4.74, 8.111, 4.189], [5.47, 5.952, 6.96], [2.06, 7.823, 3.357], [4.049, 10.051, 7.451], [8.26, 0.41, 5.881], [2.068, 0.275, 3.443], [3.933, 5.579, 4.426], [6.868, 6.215, 9.204], [2.421, 8.307, 8.835], [5.088, 0.782, 5.211], [10.726, 9.069, 10.029], [5.631, 3.728, 8.655], [8.768, 7.804, 8.488], [4.156, 7.114, 1.679], [1.91, 7.095, 0.244], [10.532, 9.237, 4.234], [9.349, 2.116, 2.962], [4.323, 6.122, 9.673], [6.958, 1.762, 4.031], [0.03, 0.202, 1.525], [3.082, 7.348, 6.256], [7.403, 3.001, 6.405], [2.277, 9.413, 0.983], [4.57, 3.112, 3.373], [8.155, 4.37, 4.046], [6.512, 8.808, 6.485], [9.74, 2.404, 0.011], [7.26, 7.054, 4.659], [4.613, 3.296, 0.722], [2.726, 1.363, 0.972], [0.106, 0.756, 5.453], [5.317, 0.654, 2.168]], "O": [[10.17, 9.761, 7.368], [8.082, 10.533, 1.937], [6.917, 9.699, 3.868], [6.114, 8.856, 1.499], [8.738, 10.585, 9.527], [4.923, 1.342, 10.041], [5.621, 8.872, 9.624], [7.782, 2.367, 9.191], [9.884, 1.507, 7.946], [9.691, 4.659, 1.631], [0.759, 2.838, 2.041], [9.271, 5.296, 9.893], [2.783, 1.529, 6.387], [1.037, 3.39, 7.726], [3.098, 3.361, 9.346], [10.086, 3.546, 5.381], [1.833, 3.688, 4.448], [8.108, 7.557, 0.341], [6.235, 1.231, 7.49], [8.621, 5.398, 6.613], [3.226, 4.526, 6.826], [0.83, 4.263, 10.516], [6.99, 3.259, 1.855], [1.858, 5.701, 8.642], [10.409, 7.885, 1.98], [10.701, 6.23, 3.946], [2.62, 4.676, 2.305]], "Si": [[2.295, 4.256, 8.152], [4.656, 6.645, 3.193], [6.295, 8.481, 4.837], [1.104, 10.332, 4.598], [3.682, 0.243, 6.064], [9.738, 0.422, 6.705], [7.878, 2.859, 3.15], [4.66, 2.972, 9.77], [2.741, 6.701, 9.556], [6.827, 1.39, 5.769], [5.481, 5.491, 8.6], [8.575, 4.066, 5.769], [3.226, 4.186, 3.732], [2.931, 8.747, 7.279], [0.301, 7.769, 3.476], [9.125, 1.498, 9.421], [8.4, 6.671, 9.735], [5.257, 1.547, 3.691], [10.008, 4.212, 0.091], [1.575, 8.679, 10.32], [5.503, 3.893, 2.072], [3.98, 5.861, 6.155], [10.29, 1.81, 1.555], [9.632, 9.209, 8.78], [7.222, 5.731, 3.726], [2.638, 7.83, 1.647], [4.395, 1.376, 0.899], [3.077, 8.204, 4.725], [6.813, 2.726, 7.968], [1.804, 0.119, 1.807], [6.518, 10.128, 2.289]], "Zr": [[9.532, 9.268, 0.967], [1.147, 2.527, 5.979], [9.026, 0.128, 3.943], [10.595, 4.315, 3.389], [5.782, 7.405, 0.141], [5.953, 9.948, 8.07], [2.282, 3.431, 0.778], [7.391, 6.946, 7.021]]}}, "structure_relaxed_by_dft": {"cubic_cell_side_angstrom": 10.741, "positions_angstrom": {"N": [[5.972, 5.539, 2.583], [2.456, 9.647, 5.628], [4.733, 8.12, 4.181], [5.465, 5.953, 6.957], [2.056, 7.812, 3.359], [4.054, 10.028, 7.443], [8.26, 0.415, 5.866], [2.074, 0.266, 3.456], [3.942, 5.574, 4.425], [6.854, 6.205, 9.212], [2.415, 8.298, 8.834], [5.078, 0.784, 5.205], [10.721, 9.085, 10.026], [5.619, 3.725, 8.637], [8.761, 7.794, 8.498], [4.154, 7.117, 1.679], [1.899, 7.086, 0.248], [10.523, 9.223, 4.255], [9.345, 2.118, 2.97], [4.305, 6.101, 9.673], [6.944, 1.776, 4.031], [0.028, 0.192, 1.547], [3.085, 7.34, 6.254], [7.408, 3.011, 6.399], [2.277, 9.408, 0.992], [4.561, 3.11, 3.351], [8.153, 4.376, 4.041], [6.528, 8.814, 6.476], [9.735, 2.391, 0.018], [7.257, 7.068, 4.634], [4.62, 3.273, 0.71], [2.718, 1.366, 0.98], [0.113, 0.758, 5.455], [5.32, 0.655, 2.161]], "O": [[10.172, 9.754, 7.362], [8.084, 10.539, 1.928], [6.927, 9.702, 3.859], [6.134, 8.84, 1.498], [8.72, 10.572, 9.514], [4.908, 1.323, 10.019], [5.609, 8.863, 9.62], [7.769, 2.364, 9.185], [9.871, 1.51, 7.943], [9.674, 4.651, 1.629], [0.766, 2.835, 2.035], [9.254, 5.272, 9.875], [2.784, 1.527, 6.412], [1.025, 3.375, 7.723], [3.092, 3.355, 9.331], [10.083, 3.544, 5.385], [1.838, 3.676, 4.43], [8.104, 7.524, 0.356], [6.229, 1.234, 7.472], [8.624, 5.421, 6.598], [3.219, 4.512, 6.814], [0.828, 4.259, 10.497], [6.988, 3.252, 1.843], [1.849, 5.702, 8.611], [10.402, 7.895, 1.983], [10.678, 6.219, 3.939], [2.636, 4.689, 2.295]], "Si": [[2.283, 4.248, 8.142], [4.655, 6.646, 3.192], [6.289, 8.489, 4.829], [1.104, 10.318, 4.611], [3.679, 0.242, 6.068], [9.731, 0.425, 6.701], [7.872, 2.865, 3.147], [4.657, 2.961, 9.749], [2.725, 6.686, 9.551], [6.826, 1.398, 5.759], [5.469, 5.487, 8.594], [8.575, 4.082, 5.763], [3.23, 4.186, 3.728], [2.922, 8.733, 7.28], [0.297, 7.763, 3.483], [9.112, 1.495, 9.416], [8.389, 6.652, 9.729], [5.249, 1.55, 3.687], [9.996, 4.199, 0.088], [1.576, 8.675, 10.316], [5.5, 3.891, 2.056], [3.977, 5.854, 6.152], [10.282, 1.799, 1.566], [9.629, 9.195, 8.769], [7.229, 5.743, 3.704], [2.632, 7.821, 1.649], [4.385, 1.365, 0.892], [3.074, 8.199, 4.723], [6.809, 2.735, 7.954], [1.803, 0.121, 1.816], [6.516, 10.127, 2.278]], "Zr": [[9.504, 9.247, 0.954], [1.151, 2.528, 5.97], [9.019, 0.118, 3.938], [10.589, 4.303, 3.381], [5.771, 7.388, 0.15], [5.948, 9.953, 8.074], [2.28, 3.443, 0.778], [7.384, 6.957, 7.016]]}}, "run_times": ["melt and quench on the learned potential PET-MAD-S 1.6 (with VASP's single points, to correct its pressure), 6 runs (100 to 105 atoms): 4,110 to 6,162 s each on 4 vCPUs (AMD EPYC, Intel Xeon).", "r²SCAN+rVV10 relaxation in VASP, 6 runs (100 to 105 atoms): 345 to 491 s each on 16 vCPUs (AMD EPYC).", "r²SCAN response to a field in VASP, 4 runs (100 to 105 atoms): 1,441 to 1,636 s each on 16 vCPUs (AMD EPYC).", "r²SCAN+rVV10 force constants in VASP, 4 runs (100 to 105 atoms): 414 to 566 s each on 16 vCPUs (AMD EPYC, Intel Xeon).", "r²SCAN+rVV10 elastic constants in VASP, 6 runs (100 to 105 atoms): 651 to 5,944 s each on 16 vCPUs (AMD EPYC, Intel Xeon).", "HSE06 levels in VASP, 4 runs (100 to 105 atoms): 132 to 183 s each on 16 vCPUs (AMD EPYC, Intel Xeon).", "r²SCAN optical spectrum in VASP, 4 runs (100 to 105 atoms): 463 to 571 s each on 16 vCPUs (AMD EPYC, Intel Xeon)."]}